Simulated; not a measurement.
{"formula": "Y3Fe5O12", "space_group": "Ia-3d", "property": "the gap and the moments in HISS, a hybrid with two range separations", "method": {"name": "a middle-range hybrid, starting from the crystal as relaxed in r²SCAN+U (U = 2.5 eV on Fe)", "program": "dft", "run_in": "HISS", "in_general": "HISS has exact exchange only at middle range (Lucero et al., 2012). Spin–orbit coupling and zero-point motion are left out. Allowing for those, in our tests it usually beat HSE06 in main-group semiconductors above 1.5 eV (tetrahedral ones mostly within 0.3), copper and silver halides, and wide-gap ionic crystals, though there it stays too narrow. Narrower gaps were too wide, and transition-metal oxides' by up to 3 eV. The DFT code gives the levels and the moments, and our own scripts find the band edges among them.", "caveats": ["The authors of HISS fitted its three parameters partly to the band gaps of a small set of solids, and this crystal may have been among them."]}, "notes": ["The DFT code calculated the crystal as relaxed in r²SCAN+U, with no atom moved and in its magnetic order, in HISS, which has exact exchange only at middle range, on PBE: at most 36%, where two electrons are 0.8 Å apart, and none where they meet or are far apart."], "values": {"band_gap_by_HISS_in_eV": 4.11, "excess_of_the_least_direct_gap_over_the_band_gap_by_HISS_in_eV": 0.09}, "structure": {"cell": {"a": 12.394}, "sites": [["Y", "24c", 0.125, 0, 0.25], ["Fe", "16a", 0, 0, 0], ["Fe", "24d", 0.375, 0, 0.25], ["O", "96h", 0.0268, 0.0568, 0.6507]], "relaxed_in": "r²SCAN+U (U = 2.5 eV on Fe)", "starting_structure": "a measured one from the Crystallography Open Database"}, "notes_on_the_results": {"notes": ["Band gap (HISS): 4.11 eV, from the top of the valence bands at Γ in the majority spin to the bottom of the conduction bands at Γ in the other. The least direct gap within one spin is 4.20 eV, at Γ. r²SCAN+U's own gap is 2.24 eV, and its least direct gap within one spin is 2.35 eV.", "Moments in HISS: Fe1 4.10 (3.98 before), Fe2 3.83 (3.71 before) μB, with a net moment of 5.00 μB per formula unit."]}, "run_times": {"this_calculation": ["HISS single point (80 atoms, 2×2×2 k-mesh, spin-polarised): 17 min on 32 vCPUs (Intel Xeon)."]}}